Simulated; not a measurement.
{"formula": "Sr3ScHf2O9", "space_group": "P-3m1", "property": "band gap", "method": {"name": "HSE06, without phonons or spin–orbit coupling", "program": "dft", "known_error": "In our tests HSE06 and r²SCAN disagreed on which magnets are half-metals, as on Co₂MnSi and Co₂FeSi, and we have no test of one spin's gap against measurement."}, "notes": ["HSE06 exaggerates a metal's splitting of the spins, and can make a half-metal of one that really has no such gap, or no moments.", "The calculation keeps the crystal's symmetry, so it could miss a gap that needs orbitals or charges to order, or atoms to pair.", "The remaining notes are on the crystal's structure and ground state.", "r²SCAN can give a metal moments that are too large, or that the real one lacks, and can choose the wrong order."], "caution": "The crystal's structure or ground state is in some doubt; see the notes after the results.", "values": {"band_gap_eV": 0.0, "gap_of_one_spin_eV": 5.94, "sizes_of_the_largest_moments_within_atomic_spheres_μB": {"O": 0.15}}, "structure": {"cell": {"a": 5.819, "c": 7.136}, "sites": [["Sr", "1a", 0, 0, 0], ["Sr", "2d", "1/3", "2/3", 0.3409], ["Sc", "1b", 0, 0, 0.5], ["Hf", "2d", "1/3", "2/3", 0.8317], ["O", "3e", 0.5, 0, 0], ["O", "6i", 0.1674, 0.8326, 0.6671]], "relaxed_in": "r²SCAN", "starting_structure": "a calculated one from the Alexandria database"}, "ground_state": {"method": "r²SCAN", "program": "dft", "energy_above_hull_meV_per_atom": 84, "band_gap_eV": 0.0, "band_gap_with_spin_orbit_eV": 0.0, "magnetic_order": "ferromagnetic", "kind_of_order_is_decided_in_this_method": false}, "notes_on_the_results": {"notes": ["It is a half-metal in HSE06: the majority spin has a gap of 5.94 eV, with the Fermi level about 0.4 eV above the gap's lower edge.", "In r²SCAN it is a half-metal too.", "The remaining notes are on the crystal's structure and ground state.", "The magnetic order is undecided, since the lowest states are too close to rank with confidence.", "The ground state's Fermi level lies about 0.3 eV below a gap of about 4.4 eV, with 1 hole between them for every 15 atoms. The crystal's carriers and moments are those of holes in its anions' p bands. A functional without exact exchange spreads such holes too far, and so can a hybrid on the same symmetric structure. A real crystal would probably trap them, on single anions or in bonds between two, and not be a magnetic metal."]}, "run_times": {"this_property": ["HSE06 single point with band energies (15 atoms, 100 k-points, bands at 7 k-points, spin-polarised): 98 s on 16 vCPUs (AMD EPYC)."]}}